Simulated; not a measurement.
{"material": "ZnS₀.₃₇₅Se₀.₃₁₂₅Te₀.₃₁₂₅/Al₀.₁₂₅Ga₀.₈₇₅P₀.₆₈₇₅Sb₀.₃₁₂₅ on GaAs(110)", "family": "junctions between semiconductors of different families", "design": {"substrate": "GaAs", "face": "110", "first": "ZnS0.375Se0.3125Te0.3125", "second": "Al0.125Ga0.875P0.6875Sb0.3125"}, "junction": "ZnS₀.₃₇₅Se₀.₃₁₂₅Te₀.₃₁₂₅/Al₀.₁₂₅Ga₀.₈₇₅P₀.₆₈₇₅Sb₀.₃₁₂₅ on GaAs(110)", "substrate": "GaAs", "face": "110", "method": "VASP 6.6.1. Each layer is strained to the substrate's lattice and relaxed in r²SCAN+rVV10. Its band edges are HSE06's, plus the shift that spin–orbit coupling gives the valence edge in r²SCAN. A superlattice of the two, relaxed in r²SCAN, lines them up. An alloy's conduction edge is the centre of its lowest unfolded valley. In the second layer, high levels have a lower weight in that centre, which falls to nothing between 1.2 and 1.6 eV above the mean energy of the lower half of the valley's weight. In both layers, the small cell gives only each valley's mean over its equivalent points, which is split as the same strain splits it in the parent crystals, by their HSE06 runs. A parent with no gap, or with no run under this sign of strain, takes a similar crystal's splitting. An alloy's valence edge comes from the centre of its cell's three top levels, split again by the standard three-band formula, with its parents' calculated splitting under this strain and the cell's own strength of spin–orbit coupling.", "check_against_measurements": {"summary": "Against 14 measured junctions between families, the barrier for holes missed by 0.38 eV on average and by up to 0.75. Ten have germanium or its tin alloy as one side, six of them from one laboratory, and all ten steps came out too large in size. Only two join a III–V to a II–VI, and both came out about 0.2 eV too small. The other two, with silicon and copper chloride, came out 0.6 eV too small, and silicon-rich layers were left out of these rules after that was seen. Ten were measured on (001), where the offset depends on the interface's make-up, and all were calculated on (110). Barriers for electrons missed by 0.34 on average, their changes were no better than predicting none, and the gaps weren't scored.", "properties": {"barrier for holes": {"bar": "missed, with values 0.38 eV off on average against a bar of 0.34, though its error in a change is 0.17 where predicting no change has 0.49", "least_change_taken_as_resolved": "0.65 eV"}}, "failed": {"barrier for electrons": "an error in a change of 0.34 eV, against a bar of 0.17 and 0.33 for predicting no change"}}, "limits": "The atoms are at rest and the interfaces abrupt. Each layer is taken as coherent and uniform, whether or not it could be grown so. This method's gaps are mostly too small, by up to about 0.3 eV in cubic III–V compounds, 0.5 in cubic II–VI ones and 0.9 in ZnO, so it can close a narrow gap that is really open. Real interfaces between families mix and dope each other, which is left out. Against the centre of the top levels in cells of 256 atoms, in r²SCAN without spin–orbit coupling, an alloy's valence edge was mostly within 0.04 eV, but up to 0.12 too low in alloys of very unlike anions, whose highest, partly localised level lay up to 0.18 above it. The small cell also mixes the valleys, so the conduction edge can lie 0.3 eV or more above the cell's lowest level, and is then uncertain by about 0.1. The check against measurements was made without the lower weight of high levels or the parents' splitting of the valleys, so it doesn't test those steps.", "definition": "A barrier is the step in energy that a carrier meets in passing from the first layer into the second, as the mean of the superlattice's two interfaces. For electrons it is the second layer's conduction edge less the first's, and for holes the first layer's valence edge less the second's.", "barriers_eV": {"HSE06": {"electrons": 0.243, "holes": -0.807}, "HSE06 with spin–orbit coupling": {"electrons": 0.243, "holes": -0.764}}, "alignment_as_calculated": "of type II, with electrons in the first layer and holes in the second, whose edges lie 1.30 eV apart, though its smaller barrier is near enough to zero for the method's error to change the type", "first_layer": {"material": "ZnS0.375Se0.3125Te0.3125", "cell": "one special quasirandom structure of 32 atoms", "unstrained_a_by_Vegards_law_A": 5.681, "mean_strain_in_plane_percent": -0.53, "strain_along_growth_axis_percent": 0.47, "mean_tensile_stress_in_plane_GPa": -0.5, "mean_bond_lengths_A": {"Zn–S": 2.356, "Zn–Se": 2.456, "Zn–Te": 2.589}, "band_gap_eV": {"HSE06": 2.227, "HSE06 with spin–orbit coupling": 2.063}, "HSE06_valleys_above_conduction_edge_eV": {"Γ": [0.0], "L": [1.11, 1.11, 1.04, 1.04], "X": [1.17, 1.17, 1.12], "Δ": [1.28, 1.28, 1.23]}, "splitting_of_top_two_valence_bands_from_its_parents_under_this_strain_eV": 0.036, "small_cells_own_highest_level_above_the_valence_edge_eV": 0.186, "structure_before_relaxing": {"cell_A": [[7.992, 0.0, 0.0], [0.0, 11.302, 0.0], [0.0, 0.0, 8.06]], "symbols": ["Zn", "S", "Zn", "S", "Zn", "Se", "Zn", "Se", "Zn", "S", "Zn", "S", "Zn", "Te", "Zn", "Te", "Zn", "Se", "Zn", "S", "Zn", "Te", "Zn", "Se", "Zn", "Te", "Zn", "S", "Zn", "Se", "Zn", "Te"], "positions_A": [[0.0, 0.0, 1.007], [0.0, 1.413, 3.022], [1.998, 2.826, 3.022], [1.998, 4.238, 1.007], [0.0, 0.0, 5.037], [0.0, 1.413, 7.052], [1.998, 2.826, 7.052], [1.998, 4.238, 5.037], [0.0, 5.651, 1.007], [0.0, 7.064, 3.022], [1.998, 8.476, 3.022], [1.998, 9.889, 1.007], [0.0, 5.651, 5.037], [0.0, 7.064, 7.052], [1.998, 8.476, 7.052], [1.998, 9.889, 5.037], [3.996, 0.0, 1.007], [3.996, 1.413, 3.022], [5.994, 2.826, 3.022], [5.994, 4.238, 1.007], [3.996, 0.0, 5.037], [3.996, 1.413, 7.052], [5.994, 2.826, 7.052], [5.994, 4.238, 5.037], [3.996, 5.651, 1.007], [3.996, 7.064, 3.022], [5.994, 8.476, 3.022], [5.994, 9.889, 1.007], [3.996, 5.651, 5.037], [3.996, 7.064, 7.052], [5.994, 8.476, 7.052], [5.994, 9.889, 5.037]]}, "structure_after_relaxing": {"cell_A": [[7.992, 0.0, 0.0], [0.0, 11.302, 0.0], [0.0, 0.0, 8.072]], "symbols": ["Zn", "S", "Zn", "S", "Zn", "Se", "Zn", "Se", "Zn", "S", "Zn", "S", "Zn", "Te", "Zn", "Te", "Zn", "Se", "Zn", "S", "Zn", "Te", "Zn", "Se", "Zn", "Te", "Zn", "S", "Zn", "Se", "Zn", "Te"], "positions_A": [[-0.0, -0.014, 1.066], [0.0, 1.462, 2.952], [1.935, 2.817, 2.946], [1.959, 4.206, 1.052], [-0.0, 0.28, 4.987], [0.0, 1.449, 7.139], [1.888, 2.961, 7.148], [1.959, 4.2, 5.011], [0.0, 5.502, 1.144], [-0.0, 6.999, 2.94], [1.84, 8.439, 2.864], [1.961, 9.919, 1.054], [-0.0, 5.677, 4.873], [-0.0, 7.003, 7.112], [2.077, 8.533, 7.237], [1.961, 9.902, 5.016], [3.996, -0.164, 1.114], [3.996, 1.483, 2.926], [6.056, 2.817, 2.946], [6.033, 4.206, 1.052], [3.996, 0.146, 4.914], [3.996, 1.457, 7.13], [6.104, 2.961, 7.148], [6.033, 4.2, 5.011], [3.996, 5.409, 0.957], [3.996, 7.006, 2.973], [6.151, 8.439, 2.864], [6.03, 9.919, 1.054], [3.996, 5.581, 5.129], [3.996, 6.995, 7.145], [5.915, 8.533, 7.237], [6.031, 9.902, 5.016]]}}, "second_layer": {"material": "Al0.125Ga0.875P0.6875Sb0.3125", "cell": "one special quasirandom structure of 32 atoms", "unstrained_a_by_Vegards_law_A": 5.65, "mean_strain_in_plane_percent": 0.02, "strain_along_growth_axis_percent": 0.02, "mean_tensile_stress_in_plane_GPa": 0.1, "mean_bond_lengths_A": {"Al–P": 2.377, "Al–Sb": 2.606, "Ga–P": 2.391, "Ga–Sb": 2.582}, "band_gap_eV": {"HSE06": 1.663, "HSE06 with spin–orbit coupling": 1.542}, "HSE06_valleys_above_conduction_edge_eV": {"Δ": [0.0, 0.0, 0.0], "X": [0.04, 0.04, 0.04], "L": [0.06, 0.06, 0.06, 0.06], "Γ": [0.15]}, "splitting_of_top_two_valence_bands_from_its_parents_under_this_strain_eV": 0.001, "small_cells_own_highest_level_above_the_valence_edge_eV": 0.101, "structure_before_relaxing": {"cell_A": [[7.992, 0.0, 0.0], [0.0, 11.302, 0.0], [0.0, 0.0, 7.989]], "symbols": ["Al", "P", "Ga", "Sb", "Ga", "P", "Ga", "P", "Ga", "Sb", "Ga", "P", "Ga", "Sb", "Ga", "P", "Ga", "P", "Ga", "P", "Ga", "P", "Ga", "P", "Ga", "Sb", "Ga", "Sb", "Ga", "P", "Al", "P"], "positions_A": [[0.0, 0.0, 0.999], [0.0, 1.413, 2.996], [1.998, 2.826, 2.996], [1.998, 4.238, 0.999], [0.0, 0.0, 4.993], [0.0, 1.413, 6.991], [1.998, 2.826, 6.991], [1.998, 4.238, 4.993], [0.0, 5.651, 0.999], [0.0, 7.064, 2.996], [1.998, 8.476, 2.996], [1.998, 9.889, 0.999], [0.0, 5.651, 4.993], [0.0, 7.064, 6.991], [1.998, 8.476, 6.991], [1.998, 9.889, 4.993], [3.996, 0.0, 0.999], [3.996, 1.413, 2.996], [5.994, 2.826, 2.996], [5.994, 4.238, 0.999], [3.996, 0.0, 4.993], [3.996, 1.413, 6.991], [5.994, 2.826, 6.991], [5.994, 4.238, 4.993], [3.996, 5.651, 0.999], [3.996, 7.064, 2.996], [5.994, 8.476, 2.996], [5.994, 9.889, 0.999], [3.996, 5.651, 4.993], [3.996, 7.064, 6.991], [5.994, 8.476, 6.991], [5.994, 9.889, 4.993]]}, "structure_after_relaxing": {"cell_A": [[7.992, 0.0, 0.0], [0.0, 11.302, 0.0], [0.0, 0.0, 7.992]], "symbols": ["Al", "P", "Ga", "Sb", "Ga", "P", "Ga", "P", "Ga", "Sb", "Ga", "P", "Ga", "Sb", "Ga", "P", "Ga", "P", "Ga", "P", "Ga", "P", "Ga", "P", "Ga", "Sb", "Ga", "Sb", "Ga", "P", "Al", "P"], "positions_A": [[0.144, 0.154, 0.986], [0.008, 1.416, 3.043], [2.023, 2.713, 3.145], [2.01, 4.158, 0.991], [-0.002, 0.028, 5.025], [0.006, 1.416, 6.958], [2.003, 2.684, 6.865], [2.031, 4.109, 5.024], [-0.174, 5.528, 1.0], [0.01, 7.062, 3.053], [2.009, 8.722, 2.983], [2.031, 10.011, 0.963], [0.031, 5.365, 5.002], [-0.004, 7.054, 6.941], [2.115, 8.583, 6.977], [2.021, 9.998, 5.01], [3.895, 0.162, 1.006], [3.991, 1.408, 3.041], [5.964, 2.782, 3.008], [5.945, 4.119, 0.971], [4.001, 0.05, 5.002], [3.993, 1.41, 6.962], [5.988, 2.754, 6.979], [5.974, 4.123, 5.015], [4.127, 5.662, 0.852], [3.998, 7.07, 3.026], [5.998, 8.642, 3.192], [5.993, 9.969, 0.982], [3.976, 5.498, 5.094], [3.985, 7.049, 6.917], [5.839, 8.497, 6.814], [5.972, 10.034, 5.043]]}}, "superlattice_before_relaxing": {"cell_A": [[7.992, 0.0, 0.0], [0.0, 11.302, 0.0], [0.0, 0.0, 32.128]], "symbols": ["Zn", "S", "Zn", "S", "Zn", "Se", "Zn", "Se", "Zn", "S", "Zn", "S", "Zn", "Te", "Zn", "Te", "Zn", "Se", "Zn", "S", "Zn", "Te", "Zn", "Se", "Zn", "Te", "Zn", "S", "Zn", "Se", "Zn", "Te", "Zn", "S", "Zn", "S", "Zn", "Se", "Zn", "Se", "Zn", "S", "Zn", "S", "Zn", "Te", "Zn", "Te", "Zn", "Se", "Zn", "S", "Zn", "Te", "Zn", "Se", "Zn", "Te", "Zn", "S", "Zn", "Se", "Zn", "Te", "Al", "P", "Ga", "Sb", "Ga", "P", "Ga", "P", "Ga", "Sb", "Ga", "P", "Ga", "Sb", "Ga", "P", "Ga", "P", "Ga", "P", "Ga", "P", "Ga", "P", "Ga", "Sb", "Ga", "Sb", "Ga", "P", "Al", "P", "Al", "P", "Ga", "Sb", "Ga", "P", "Ga", "P", "Ga", "Sb", "Ga", "P", "Ga", "Sb", "Ga", "P", "Ga", "P", "Ga", "P", "Ga", "P", "Ga", "P", "Ga", "Sb", "Ga", "Sb", "Ga", "P", "Al", "P"], "positions_A": [[7.992, 11.288, 1.066], [-0.0, 1.462, 2.952], [1.935, 2.817, 2.946], [1.959, 4.206, 1.052], [7.992, 0.28, 4.987], [0.0, 1.449, 7.139], [1.888, 2.961, 7.148], [1.959, 4.2, 5.011], [0.0, 5.502, 1.144], [-0.0, 6.999, 2.94], [1.84, 8.439, 2.864], [1.961, 9.919, 1.054], [7.992, 5.677, 4.873], [-0.0, 7.003, 7.112], [2.077, 8.533, 7.237], [1.961, 9.902, 5.016], [3.996, 11.138, 1.114], [3.996, 1.483, 2.926], [6.056, 2.817, 2.946], [6.033, 4.206, 1.052], [3.996, 0.146, 4.914], [3.996, 1.457, 7.13], [6.104, 2.961, 7.148], [6.033, 4.2, 5.011], [3.996, 5.409, 0.957], [3.996, 7.006, 2.973], [6.151, 8.439, 2.864], [6.03, 9.919, 1.054], [3.996, 5.581, 5.129], [3.996, 6.995, 7.145], [5.915, 8.533, 7.237], [6.031, 9.902, 5.016], [7.992, 11.288, 9.138], [-0.0, 1.462, 11.024], [1.935, 2.817, 11.018], [1.959, 4.206, 9.124], [7.992, 0.28, 13.059], [0.0, 1.449, 15.211], [1.888, 2.961, 15.22], [1.959, 4.2, 13.083], [0.0, 5.502, 9.216], [-0.0, 6.999, 11.012], [1.84, 8.439, 10.936], [1.961, 9.919, 9.126], [7.992, 5.677, 12.945], [-0.0, 7.003, 15.185], [2.077, 8.533, 15.309], [1.961, 9.902, 13.088], [3.996, 11.138, 9.186], [3.996, 1.483, 10.998], [6.056, 2.817, 11.018], [6.033, 4.206, 9.124], [3.996, 0.146, 12.986], [3.996, 1.457, 15.202], [6.104, 2.961, 15.22], [6.033, 4.2, 13.083], [3.996, 5.409, 9.029], [3.996, 7.006, 11.045], [6.151, 8.439, 10.936], [6.03, 9.919, 9.126], [3.996, 5.581, 13.202], [3.996, 6.995, 15.217], [5.915, 8.533, 15.309], [6.031, 9.902, 13.088], [0.144, 0.154, 17.13], [0.008, 1.416, 19.187], [2.023, 2.713, 19.289], [2.01, 4.158, 17.135], [7.989, 0.028, 21.169], [0.006, 1.416, 23.102], [2.003, 2.684, 23.009], [2.031, 4.109, 21.168], [7.817, 5.528, 17.145], [0.01, 7.062, 19.197], [2.009, 8.722, 19.128], [2.031, 10.011, 17.107], [0.031, 5.365, 21.147], [7.988, 7.054, 23.085], [2.115, 8.583, 23.122], [2.021, 9.998, 21.154], [3.895, 0.162, 17.151], [3.991, 1.408, 19.185], [5.964, 2.782, 19.153], [5.945, 4.119, 17.116], [4.001, 0.05, 21.146], [3.993, 1.41, 23.106], [5.988, 2.754, 23.123], [5.974, 4.123, 21.159], [4.127, 5.662, 16.997], [3.998, 7.07, 19.171], [5.998, 8.642, 19.336], [5.993, 9.969, 17.126], [3.976, 5.498, 21.238], [3.985, 7.049, 23.062], [5.839, 8.497, 22.959], [5.972, 10.034, 21.187], [0.144, 0.154, 25.122], [0.008, 1.416, 27.179], [2.023, 2.713, 27.281], [2.01, 4.158, 25.127], [7.989, 0.028, 29.161], [0.006, 1.416, 31.094], [2.003, 2.684, 31.001], [2.031, 4.109, 29.16], [7.817, 5.528, 25.137], [0.01, 7.062, 27.189], [2.009, 8.722, 27.119], [2.031, 10.011, 25.099], [0.031, 5.365, 29.139], [7.988, 7.054, 31.077], [2.115, 8.583, 31.114], [2.021, 9.998, 29.146], [3.895, 0.162, 25.142], [3.991, 1.408, 27.177], [5.964, 2.782, 27.145], [5.945, 4.119, 25.108], [4.001, 0.05, 29.138], [3.993, 1.41, 31.098], [5.988, 2.754, 31.115], [5.974, 4.123, 29.151], [4.127, 5.662, 24.989], [3.998, 7.07, 27.162], [5.998, 8.642, 27.328], [5.993, 9.969, 25.118], [3.976, 5.498, 29.23], [3.985, 7.049, 31.054], [5.839, 8.497, 30.951], [5.972, 10.034, 29.179]]}, "superlattice_after_relaxing": {"cell_A": [[7.992, 0.0, 0.0], [0.0, 11.302, 0.0], [0.0, 0.0, 32.128]], "symbols": ["Zn", "S", "Zn", "S", "Zn", "Se", "Zn", "Se", "Zn", "S", "Zn", "S", "Zn", "Te", "Zn", "Te", "Zn", "Se", "Zn", "S", "Zn", "Te", "Zn", "Se", "Zn", "Te", "Zn", "S", "Zn", "Se", "Zn", "Te", "Zn", "S", "Zn", "S", "Zn", "Se", "Zn", "Se", "Zn", "S", "Zn", "S", "Zn", "Te", "Zn", "Te", "Zn", "Se", "Zn", "S", "Zn", "Te", "Zn", "Se", "Zn", "Te", "Zn", "S", "Zn", "Se", "Zn", "Te", "Al", "P", "Ga", "Sb", "Ga", "P", "Ga", "P", "Ga", "Sb", "Ga", "P", "Ga", "Sb", "Ga", "P", "Ga", "P", "Ga", "P", "Ga", "P", "Ga", "P", "Ga", "Sb", "Ga", "Sb", "Ga", "P", "Al", "P", "Al", "P", "Ga", "Sb", "Ga", "P", "Ga", "P", "Ga", "Sb", "Ga", "P", "Ga", "Sb", "Ga", "P", "Ga", "P", "Ga", "P", "Ga", "P", "Ga", "P", "Ga", "Sb", "Ga", "Sb", "Ga", "P", "Al", "P"], "positions_A": [[8.007, 11.305, 0.895], [0.01, 1.407, 2.866], [1.957, 2.751, 2.877], [2.006, 4.117, 0.958], [8.008, 0.221, 4.894], [0.011, 1.379, 7.051], [1.908, 2.879, 7.036], [1.973, 4.139, 4.923], [0.019, 5.445, 1.059], [0.012, 6.923, 2.895], [1.854, 8.382, 2.728], [1.993, 9.881, 0.892], [8.004, 5.613, 4.816], [0.008, 6.943, 7.04], [2.083, 8.475, 7.144], [1.969, 9.833, 4.901], [3.985, 11.244, 0.848], [4.007, 1.416, 2.816], [6.058, 2.761, 2.846], [5.998, 4.124, 0.906], [4.011, 0.065, 4.792], [4.009, 1.372, 7.022], [6.108, 2.884, 7.058], [6.044, 4.135, 4.921], [3.991, 5.489, 0.764], [3.999, 6.93, 2.897], [6.153, 8.361, 2.764], [5.999, 9.895, 0.956], [4.009, 5.514, 5.056], [4.002, 6.932, 7.066], [5.921, 8.467, 7.12], [6.051, 9.836, 4.902], [8.003, 11.214, 9.046], [0.005, 1.375, 10.946], [1.942, 2.718, 10.867], [1.975, 4.128, 9.001], [8.0, 0.175, 12.98], [-0.025, 1.412, 15.131], [1.886, 2.891, 14.966], [1.95, 4.135, 12.882], [0.016, 5.424, 9.123], [0.008, 6.93, 10.911], [1.852, 8.375, 10.877], [1.975, 9.847, 9.051], [7.981, 5.596, 12.83], [0.025, 6.981, 15.046], [2.078, 8.592, 15.433], [1.964, 9.801, 13.071], [4.01, 11.074, 9.094], [4.003, 1.392, 10.932], [6.061, 2.739, 10.944], [6.043, 4.126, 9.043], [4.001, 0.028, 12.916], [4.002, 1.427, 15.101], [6.078, 2.988, 15.259], [6.033, 4.118, 13.029], [4.008, 5.341, 8.95], [4.004, 6.933, 10.973], [6.159, 8.359, 10.788], [6.038, 9.852, 9.0], [3.989, 5.478, 13.121], [3.966, 6.95, 15.128], [5.892, 8.445, 15.125], [6.042, 9.815, 12.924], [0.12, 0.18, 17.282], [-0.003, 1.478, 19.298], [2.008, 2.777, 19.361], [1.983, 4.164, 17.167], [7.98, 0.09, 21.28], [-0.005, 1.492, 23.198], [1.993, 2.763, 23.116], [2.023, 4.173, 21.252], [7.847, 5.583, 17.246], [-0.002, 7.151, 19.268], [1.99, 8.797, 19.289], [1.99, 10.051, 17.282], [0.023, 5.43, 21.207], [7.984, 7.122, 23.153], [2.109, 8.652, 23.228], [2.019, 10.078, 21.289], [3.891, 0.098, 17.411], [3.994, 1.486, 19.317], [5.977, 2.852, 19.265], [5.987, 4.194, 17.255], [3.997, 0.131, 21.273], [3.989, 1.494, 23.214], [5.985, 2.835, 23.221], [5.964, 4.195, 21.259], [4.115, 5.604, 17.198], [3.987, 7.159, 19.264], [5.992, 8.728, 19.432], [6.003, 9.971, 17.176], [3.967, 5.572, 21.322], [3.978, 7.121, 23.151], [5.835, 8.568, 23.076], [5.962, 10.102, 21.3], [0.132, 0.225, 25.207], [0.001, 1.495, 27.25], [2.011, 2.799, 27.415], [2.0, 4.235, 25.243], [7.988, 0.102, 29.215], [0.001, 1.437, 31.172], [1.993, 2.731, 31.16], [2.023, 4.191, 29.325], [7.81, 5.612, 25.22], [0.001, 7.128, 27.287], [2.0, 8.786, 27.183], [2.02, 10.083, 25.184], [0.008, 5.452, 29.257], [7.97, 7.084, 31.247], [2.102, 8.533, 31.021], [2.018, 10.075, 29.182], [3.887, 0.23, 25.227], [3.979, 1.492, 27.24], [5.957, 2.856, 27.211], [5.943, 4.201, 25.191], [3.993, 0.138, 29.182], [3.991, 1.43, 31.161], [5.995, 2.734, 31.092], [5.966, 4.191, 29.212], [4.121, 5.731, 25.068], [3.99, 7.137, 27.235], [5.988, 8.705, 27.479], [5.986, 10.03, 25.252], [3.986, 5.592, 29.316], [4.006, 7.111, 31.155], [5.862, 8.599, 31.16], [5.964, 10.105, 29.335]]}, "run_times": ["r²SCAN+rVV10 relaxation of a strained layer in VASP, 2 runs (32 atoms): 2,228 to 2,402 s each on 16 vCPUs (AMD EPYC, Intel Xeon).", "r²SCAN and HSE06 levels of a strained layer in VASP, 2 runs (32 atoms): 2,332 to 2,598 s each on 16 vCPUs (AMD EPYC).", "r²SCAN levels of a strained layer, without and with spin–orbit coupling, in VASP, 2 runs (32 atoms): 315 to 781 s each on 16 vCPUs (AMD EPYC).", "r²SCAN relaxation of the superlattice in VASP (128 atoms): 3,165 s on 60 vCPUs (AMD EPYC)."]}